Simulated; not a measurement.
{"formula": "KNaLaNbO5", "space_group": "P4/nmm", "property": "point defect", "of": {"defect": "La vacancy"}, "method": {"name": "HSE06 supercell at one k-point, with the atoms held where r²SCAN left them after a search in PBEsol, and corrected for its size", "program": "VASP 6.6.1, with our DFT code for the band gap and the permittivities, and pydefect 0.10.1 for the correction", "known_error": "This sort of defect wasn't checked systematically, but donors' levels deeper than 0.1 eV were 0.3 eV from measured ones on average, and anion vacancies' 0.5 eV; it binds localised holes less deeply than our study in r²SCAN, by up to 2 eV in the widest gaps."}, "notes": ["Charges from +3 to −3 were calculated, in a supercell of 72 atoms whose images lie 11.6 Å apart. There, at one mean-value k-point, away from Γ, VASP relaxed 50 defect structures with PBEsol, and then, with r²SCAN, the best at each charge that the defect held. A relaxation stops, often at its first step in the second functional, once it is predicted to gain under 4 meV more in the first or 8 meV in the second, and that gain is counted. One that runs out of steps may have up to 50 meV left. The size correction (after Kumagai and Oba) uses a static permittivity of 13.7 to 13.9 by axis.", "VASP then ran HSE06 on six of the defect's structures and on the perfect cell, with the atoms held. Those are the states that were stable in r²SCAN or might become so, and the hybrid hasn't tested any other charge. The valence-band top is the perfect cell's highest level, moved by r²SCAN's step from its k-point to the true top, and the gap of 5.1 eV is HSE06's by our DFT code.", "At a charge of −1 or above, the vacancy's holes can bond the anions around it in many ways. So further starting structures brought those anions together, or moved one towards the empty site. The most promising new structures, if any, were also relaxed in r²SCAN, and count where it finds them clearly lower. A still lower one isn't ruled out. Much of the conduction-band bottom lies on La, whose 4f levels r²SCAN misplaces, so the defect's levels are less sure than usual.", "Only the nearest neighbours are listed, so longer bonds may be left out.", "The remaining notes are on the crystal's structure and ground state.", "In a wide-gap oxide of Ti, V, Nb, Ta, Mo or W, the gap in r²SCAN is typically 0 to 15% below the measured edge of absorption, by our tests."], "caution": "Some of these results are doubtful; see the notes after them.", "structure": {"origin_choice": 2, "cell": {"a": 5.796, "c": 8.271}, "sites": [["K", "2a", 0.75, 0.25, 0], ["Na", "2c", 0.25, 0.25, 0.2413], ["La", "2b", 0.75, 0.25, 0.5], ["Nb", "2c", 0.25, 0.25, 0.747], ["O", "2c", 0.25, 0.25, 0.9686], ["O", "8j", 0.0216, 0.0216, 0.6762]], "relaxed_in": "r²SCAN", "starting_structure": "a measured one from the Crystallography Open Database"}, "values": {"host_band_gap_eV": 5.07, "stable_charges": null, "transition_levels": [{"charges": "+2/0", "above_valence_band_eV": 1.03, "below_conduction_band_eV": 4.04}, {"charges": "0/-1", "above_valence_band_eV": null, "below_conduction_band_eV": null}, {"charges": "-1/-3", "above_valence_band_eV": null, "below_conduction_band_eV": null}]}, "ground_state": {"method": "r²SCAN", "program": "our DFT code", "energy_above_hull_meV_per_atom": 0, "magnetic_order": "none"}, "notes_on_the_results": {"notes": ["The study in r²SCAN has these doubts. The closed shell at a charge of −1 came out unstable beside a stable open one, from whose structure it wasn't started. So a lower form or spin of it may have been missed, and its energy and levels aren't settled. By this method a hole also traps itself in the perfect crystal, by 0.96 eV, so no more than the rest of its depth binds it to the defect. The hybrid ran only on its structures, so a level beside a charge of −1 isn't settled here either.", "As the Fermi level rises through the gap, the defect's charge seems to go from +2 to 0, then −1, then −3. (+2/0) lies 1.03 eV above the valence-band top and 4.04 eV below the conduction-band bottom. It takes more than one electron at once (negative U), and there the charge +1 lies 0.17 eV higher. (0/−1) isn't settled, and came out 1.69 eV above the valence-band top and 3.38 eV below the conduction-band bottom. (−1/−3) isn't settled, and came out 1.72 eV above the valence-band top and 3.35 eV below the conduction-band bottom. It takes more than one electron at once, but there the charge −2 lies 0.08 eV higher, so near that a negative U isn't shown.", "Counting from the valence-band top, the study from r²SCAN's energies, in the same gap, has (+2/+1) at 0.85 eV; (+1/0) at 0.96 eV; (0/−2) unsettled at 1.33 eV; (−2/−3) at 2.03 eV. That study's energy at a charge of −2 isn't plain r²SCAN's, whose self-interaction tends to spread a carrier. The trapped hole's energy is taken from its orbital, as calculated in the same structure without that carrier. Not all of that study's levels are settled.", "At a charge of −3, its 8 nearest O (at first 2.52 Å away) move about 0.25 Å outwards. At a charge of −1, its 8 nearest O (at first 2.52 Å away) move by up to 0.3 Å outwards and 0.3 Å inwards, and two O have formed a bond of 1.52 Å. At a charge of 0, with one unpaired electron and 96% of the atoms' spin on two O, one O atom nearby moves 1.7 Å, and then has 1 O at 1.36 Å. At a charge of +2, with one unpaired electron and 93% of the atoms' spin on two O, one O atom nearby moves 1.4 Å, and then has 1 O at 1.35 Å, while 2 other O atoms move 0.8 to 0.9 Å, and 4 atoms have between them formed 2 O–O bonds of 1.35 to 1.50 Å.", "At a charge of +1, HSE06 leaves a force of 2.3 eV/Å, net of any in the perfect cell, on an atom of a localised state that misses being stable by 0.17 eV, so that state might gain up to some tenths of an eV by relaxing. With self-interaction taken out, the study in r²SCAN traps a hole 2.03 eV from the valence-band top, at a charge of −2. Methods can differ by half an eV or more on such a carrier, even on one structure.", "In the study in r²SCAN, the last hole at a charge of +2 is bound hardly more deeply, if at all, than one that traps itself in the perfect crystal, which gains 0.96 eV with its self-interaction avoided. So it may belong or pass to the host, and that charge may not be stable. In such a compound of Nb, HSE06's gap may be too wide as well as too narrow, and the levels' depths err with it."]}, "run_times": {"this_property": ["Our DFT code, r²SCAN single point (18 atoms, 36 k-points): 7 s on 4 vCPUs (Intel Xeon 6975P-C).", "Our DFT code, HSE06 single point (18 atoms, 32 k-points): 42 s on 16 vCPUs (AMD EPYC).", "Our DFT code, r²SCAN single point with band energies (18 atoms, 64 k-points, bands at 4 k-points): 12 s on 4 vCPUs (AMD EPYC).", "Our DFT code, r²SCAN DFPT Γ-point phonons, permittivity and Born charges with their ground state (18 atoms, 36 k-points, further k-points of its own for the field's response): 37 s on 16 vCPUs (AMD EPYC).", "pydefect, finite-size charge corrections, 69 runs: 2 to 8 s each on 4 vCPUs, summing to 3.0 min.", "Its runs, timed or not, include those on the perfect crystal, and the semilocal search for the defect's structures."]}}